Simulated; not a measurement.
{"formula": "CsV2Br6", "space_group": "C2/m", "property": "magnetic ground state among collinear orders", "method": {"name": "r²SCAN+U+rVV10 (U = 1 eV on V)", "program": "dft", "known_error": "On oxides and halides with a U in our tests, it told rightly whether a magnet has a net moment or is an antiferromagnet in 158 of 184, missed measured ordered moments by 0.3 μB on average, and gave an order to 10 of 11 that really have none. Its competing phases and elements may have used any of our builds. Put on one zero, their energies agreed within 0.13 meV per atom in nine of ten, but about one magnetic run in fifty ended in another state."}, "notes": ["The moments are spins alone, and a site's is that within a sphere whose radius is about 0.4 of its atom's shortest bond.", "The polarisation is averaged over about 0.1 eV.", "With a U, an order of the d orbitals can distort a crystal far more than it really does."], "caution": "Some of these results are doubtful; see the notes after them.", "values": {"magnetic_order": "ferromagnetic", "kind_of_order_is_decided_in_this_method": false, "net_moment_μB_per_formula_unit": 5.0, "magnetisation_T": 0.19, "site_moments_μB": {"V": 2.26}, "spin_polarisation_at_fermi_level_percent": 100, "whole_band_gap_of_the_insulating_spin_eV": 4.56, "list_of_orders": [{"order": "parallel spins", "energy_meV_per_magnetic_atom": 0}, {"order": "spins opposed in none of the V–V pairs at 3.84 Å and all at 8.14 Å", "energy_meV_per_magnetic_atom": 0.1}, {"order": "spins opposed in half of the V–V pairs at 3.84 Å and all at 8.14 Å", "energy_meV_per_magnetic_atom": 14.1}, {"order": "spins opposed in half of the V–V pairs at 3.84 Å and none at 8.14 Å", "energy_meV_per_magnetic_atom": 14.1}, {"order": "spins opposed in all of the V–V pairs at 3.84 Å and none at 8.14 Å", "energy_meV_per_magnetic_atom": 22}]}, "structure": {"cell": {"a": 6.662, "b": 11.561, "c": 8.143, "beta": 90.34}, "sites": [["Cs", "2a", 0, 0, 0], ["V", "4h", 0, 0.3329, 0.5], ["Br", "4i", 0.371, 0, 0.316], ["Br", "8j", 0.1815, 0.1815, 0.6807]], "relaxed_in": "r²SCAN+U+rVV10 (U = 1 eV on V)", "starting_structure": "a calculated one from the Alexandria database"}, "ground_state": {"method": "r²SCAN+U+rVV10", "program": "dft", "energy_above_hull_meV_per_atom": 59}, "notes_on_the_results": {"notes": ["By their coarse meshes of k-points, the list's energies can be several meV off.", "The crystal's structure is within 0.1 Å of space group P-31m.", "The crystal's relaxation began in space group P-31m with 9 atoms in the primitive cell, and didn't keep that symmetry.", "The magnetic order is undecided, since the lowest states are too close to rank with confidence. One of them has opposed spins and no net moment, and the values are for another.", "This is the lowest state found from 14 collinear starts. The list's distances and energies, per V, are from rougher runs with fewer k-points, on the structure relaxed from parallel spins. With the full k-points, and relaxed only where that promised a gain, the best other state lies 0.1 meV per V higher. The list leaves out further states, from +17.3 up.", "The electrons with a U may settle in several states, and this is the lowest that a search found in this cell. The orbitals with a U have less symmetry than the starting structure, and the atoms were free to follow. A run that starts from free atoms' orbitals, with high parallel spins, ends instead in another metallic state. That lies 11 meV per atom above the lowest state that a search of the orbitals finds, with both on a starting guess that a learned potential had relaxed and DFT hadn't.", "It is a half-metal, with its gap in the minority spin.", "The crystal comes out as a metal with its U, which suits insulators: a U favours moments, and an order of charges or orbitals that would open a gap can be missed."]}}